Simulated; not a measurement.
{"material": "4 layers of GaSe, stacked as AbbA BccB CbbC AccA", "series": ["4 layers of GaSe: the stacking changes"], "method": "Plane-wave PAW DFT in VASP, with static nuclei and a dipole correction, for a free-standing stack. It's relaxed in r²SCAN+rVV10 at 480 eV and 12×12 k-points, and again in each of rev-vdW-DF2, optB86b-vdW and LDA, on that method's own lattice. The lattice is the lone layer's. HSE06-D3(BJ) gives single points on the r²SCAN+rVV10 structures, at 350 eV and 6×6 k-points. Levels are generalised Kohn–Sham ones, on the mesh and the lines of symmetry, or for HSE06 on its mesh and at the main method's edges and valleys. Spin–orbit coupling is left out unless it's named, and starts with spin were tried in r²SCAN+rVV10. Each layer's type of structure is assumed, and it may never have been made in that form. The stacking is chosen, and keeps its threefold symmetry. It needn't be the lowest. The FFT grids are set by hand, so that compared runs share them, and VASP warns wherever one is under its accurate size.", "definitions": "A stacking's letters are its planes' sites from the bottom, with capitals for the anions and a space between layers. Two layers are parallel if the sites run the same way from the first plane of each to its second. The binding energy is against the layers alone on the same lattice, per area of one interface, and a spacing is between the facing planes of atoms. The potential's step is the electrostatic potential in the vacuum above less that below, and so is positive where the dipole points up. An electron's vacuum level is that much higher below than above. The polarisation is the dipole per area, which is ε₀ times the step. The moved electrons are those that cross the middle of a gap as the layers are put together.", "known_errors": ["Against measurements, r²SCAN+rVV10's mean absolute error, as a share of their mean, is 16% for the steps of BN's and four dichalcogenides' parallel stacks of 2 to 6 layers (chiefly Wang et al., arXiv:2108.07659, and Cao et al., arXiv:2407.20303; 14 values, mostly too low; 18% in changes between like cases, with 13 of 16 the right way; mark met); 0.3% for hexagonal layers' lattice constants, against their bulk crystals' (11 values, mostly too high; 2.2% in changes between like cases, with 53 of 53 the right way; mark met); 1.6% for the distances between layers' middles, against their bulk crystals' (13 values, mostly too high; 3.4% in changes between like cases, with 67 of 67 the right way; mark met). The marks are our own, and were set beforehand.", "r²SCAN+rVV10's steps are 10% off measured ones in bilayers and 20% in thicker stacks, for BN and dichalcogenides. It puts MoS₂'s above those of WS₂, MoSe₂ and WSe₂, where the one study of all four puts it lowest.", "The LDA has no long-range dispersion. Its binding energies in an early sample of bilayers differ from r²SCAN+rVV10's by 34% (144 cases, mostly below, and 50% at worst).", "Band edges and gaps weren't checked against measurements. These methods' gaps, HSE06's included, are usually under a free layer's quasiparticle gap."], "layers": [{"layer": "GaSe", "structure": "of GaSe's type", "r²SCAN+rVV10": {"own_lattice_constant_A": 3.751, "strain_percent": 0.0, "size_of_its_own_step_V": 0.0}}], "each_layer_against_the_one_below": ["parallel", "antiparallel", "parallel"], "lattice_constant_A": {"r²SCAN+rVV10": 3.751, "rev-vdW-DF2": 3.783, "optB86b-vdW": 3.773, "LDA": 3.706}, "binding_energy_meV_per_A2": {"r²SCAN+rVV10": 15.02, "LDA": 8.85}, "spacings_from_the_bottom_A": {"r²SCAN+rVV10": [3.307, 3.328, 3.307], "rev-vdW-DF2": [3.205, 3.242, 3.205], "optB86b-vdW": [3.205, 3.24, 3.205], "LDA": [3.097, 3.144, 3.097]}, "potential's_step_mV": {"r²SCAN+rVV10": 0.0, "rev-vdW-DF2": 0.0, "optB86b-vdW": 0.0, "LDA": 0.0, "HSE06-D3(BJ)": 0.0}, "methods_agree_on_its_sign": "too small to tell", "polarisation_pC_per_m": {"r²SCAN+rVV10": 0.0, "rev-vdW-DF2": 0.0, "optB86b-vdW": 0.0, "LDA": 0.0, "HSE06-D3(BJ)": 0.0}, "rise_of_the_mean_potential_at_the_atoms_from_each_layer_to_the_next_mV": {"r²SCAN+rVV10": [-11.2, 0.0, 11.2], "rev-vdW-DF2": [-13.4, 0.0, 13.4], "rev-vdW-DF2 with spin–orbit coupling": [-13.3, 0.0, 13.3], "optB86b-vdW": [-13.6, 0.0, 13.6], "LDA": [-22.4, 0.0, 22.4], "HSE06": [-7.8, 0.0, 7.8]}, "electrons_moved_up_across_each_gap_1e12_per_cm2": {"r²SCAN+rVV10": [0.6, 0.0, -0.6]}, "gap_eV": {"r²SCAN+rVV10": 1.716, "rev-vdW-DF2": 1.026, "rev-vdW-DF2 with spin–orbit coupling": 1.008, "optB86b-vdW": 1.113, "LDA": 1.201, "HSE06": 2.13}, "valence_and_conduction_edges_against_the_vacuum_above_eV": {"r²SCAN+rVV10": [-5.487, -3.771], "rev-vdW-DF2": [-5.417, -4.391], "rev-vdW-DF2 with spin–orbit coupling": [-5.395, -4.387], "optB86b-vdW": [-5.386, -4.273], "LDA": [-5.32, -4.119], "HSE06": [-5.724, -3.595]}, "their_places": {"r²SCAN+rVV10": ["0.07 of the way from Γ to K, with 14%, 36%, 36% and 14% on the layers from the bottom", "Γ, with 19%, 31%, 31% and 19% on the layers from the bottom"], "rev-vdW-DF2 with spin–orbit coupling": ["0.11 of the way from Γ to K, with 15%, 35%, 35% and 15% on the layers from the bottom", "Γ, with 21%, 29%, 29% and 21% on the layers from the bottom"], "HSE06": ["0.08 of the way from Γ to M, with 14%, 36%, 36% and 14% on the layers from the bottom", "Γ, with 19%, 31%, 31% and 19% on the layers from the bottom"]}, "r²SCAN+rVV10_structure": {"cell_A": [[3.2484, -1.8754, 0.0], [3.2484, 1.8754, 0.0], [0.0, 0.0, 43.0]], "fractional_positions": {"Se": "0.0000 0.0000 0.1631; 0.0000 0.0000 0.2737; 0.3333 0.3333 0.3507; 0.3333 0.3333 0.4613; 0.6667 0.6667 0.5387; 0.6667 0.6667 0.6493; 0.0000 0.0000 0.7263; 0.0000 0.0000 0.8369", "Ga": "0.3333 0.3333 0.1901; 0.3333 0.3333 0.2467; 0.6667 0.6667 0.3777; 0.6667 0.6667 0.4343; 0.3333 0.3333 0.5657; 0.3333 0.3333 0.6223; 0.6667 0.6667 0.7533; 0.6667 0.6667 0.8099"}}, "run_times": ["r²SCAN+rVV10 relaxation in VASP, 2 runs (4 atoms): 342 to 407 s each on 8 vCPUs (AMD EPYC).", "r²SCAN+rVV10 relaxation in VASP (16 atoms): 1,356 s on 32 vCPUs (AMD EPYC).", "r²SCAN+rVV10 relaxation in VASP (4 atoms): 218 s on 16 vCPUs (AMD EPYC).", "r²SCAN+rVV10 single point and bands in VASP (16 atoms): 894 s on 32 vCPUs (AMD EPYC).", "rev-vdW-DF2 relaxation in VASP, 2 runs (4 atoms): 113 to 240 s each on 8 vCPUs (Intel Xeon).", "rev-vdW-DF2 relaxation in VASP (16 atoms): 2,258 s on 16 vCPUs (Intel Xeon).", "rev-vdW-DF2 single point and bands in VASP (16 atoms): 331 s on 32 vCPUs (AMD EPYC).", "rev-vdW-DF2 single point and bands with spin–orbit coupling in VASP (16 atoms): 1,461 s on 32 vCPUs (AMD EPYC).", "optB86b-vdW relaxation in VASP, 2 runs (4 atoms): 100 to 213 s each on 8 vCPUs (AMD EPYC, Intel Xeon).", "optB86b-vdW relaxation in VASP (16 atoms): 972 s on 16 vCPUs (AMD EPYC).", "optB86b-vdW single point and bands in VASP (16 atoms): 347 s on 32 vCPUs (AMD EPYC).", "LDA relaxation in VASP, 2 runs (4 atoms): 64 to 106 s each on 8 vCPUs (AMD EPYC, Intel Xeon).", "LDA relaxation in VASP (16 atoms): 733 s on 16 vCPUs (AMD EPYC).", "LDA single point and bands in VASP (16 atoms): 344 s on 32 vCPUs (AMD EPYC).", "r²SCAN+rVV10 single points with spin in VASP (16 atoms): 1,493 s on 32 vCPUs (AMD EPYC).", "r²SCAN+rVV10 single points of the layers, together and alone, in VASP (16 atoms): 694 s on 32 vCPUs (AMD EPYC).", "HSE06-D3(BJ) single point in VASP (16 atoms): 1,798 s on 32 vCPUs (AMD EPYC)."]}